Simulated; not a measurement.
{"formula": "CaIrIn3", "space_group": "Pnma", "property": "plasma frequency and Fermi velocity", "method": {"name": "r²SCAN", "program": "The DFT code and BoltzTraP2 26.3.1", "known_error": "In our tests on 28 metals, its plasma frequencies missed the measured ones by 13% in the median and were mostly too high, most of all in the magnets Fe and FeSn, at 1.7 and 2.6 times the measured."}, "notes": ["BoltzTraP2 interpolated the bands from 1350 irreducible k-points. The sums over the Fermi surface are at 300 K, without spin–orbit coupling. The plasma frequency is Drude's, unscreened. All electrons are taken to have one mean free path λ, which isn't calculated. Correlations that make electrons heavier are left out."], "structure": {"cell": {"a": 9.083, "b": 4.397, "c": 11.777}, "sites": [["Ca", "4c", 0.2025, 0.25, 0.0009], ["Ir", "4c", 0.1194, 0.25, 0.643], ["In", "4c", 0.0563, 0.25, 0.4165], ["In", "4c", 0.348, 0.25, 0.2882], ["In", "4c", 0.4005, 0.25, 0.7045]], "relaxed_in": "r²SCAN", "starting_structure": "a calculated one from the Alexandria database"}, "values": {"plasma_frequency_eV": 3.75, "rms_fermi_velocity_1e5_m_per_s": 5.16, "resistivity_times_mean_free_path_1e-16_ohm_m2": 19.4, "lowest_plasma_frequency_eV": 2.84, "highest_plasma_frequency_eV": 4.77, "resistivity_times_mean_free_path_along_best_axis_1e-16_ohm_m2": 12.1, "resistivity_times_mean_free_path_along_worst_axis_1e-16_ohm_m2": 33.8}, "ground_state": {"method": "r²SCAN", "program": "dft", "energy_above_hull_meV_per_atom": 35, "magnetic_order": "none"}, "notes_on_the_results": {"notes": ["The plasma frequency is 4.77 eV along b, 3.37 along a and 2.84 along c, with a root mean square of 3.75. On their own k-mesh, these sums have 0.48 states per eV and atom at the Fermi level.", "The resistivity times λ is 12.1 × 10⁻¹⁶ Ω m² along b, 23.4 along a and 33.8 along c, with a harmonic mean of 19.4."]}, "run_times": {"this_property": ["r²SCAN single point with band energies, 10 runs (20 atoms, 120 k-points): from 14 s (bands at 40 k-points) to 2.3 min (bands at 675 k-points) on 16 vCPUs, summing to 11 min.", "BoltzTraP2, band interpolation and Boltzmann transport, 5 runs (20 atoms, 10 bands): from 4 s (40 irreducible k-points) to 15 s (1,350 irreducible k-points) on 4 vCPUs (AMD EPYC), summing to 35 s.", "Together these used 3.1 vCPU-hours."]}}